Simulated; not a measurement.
{"formula": "KVO3", "space_group": "Pbcm", "property": "relaxed structure and ground state", "method": {"name": "HSEsol", "program": "dft", "in_general": "The crystal is relaxed with density functional theory in a plane-wave PAW code, using HSEsol, a hybrid of PBEsol with a quarter of exact exchange at short range, with spin. DFT starts from a learned potential's guess (PET-MAD or PET-OMat) where that lies near the starting structure, and from the starting structure too where the guess goes far. A few collinear magnetic orders are tried wherever a moment survives, and the relaxation keeps the starting symmetry unless such an order lowers it. All this is at 0 K, for perfectly ordered crystals, without zero-point energy, spin–orbit coupling, a Hubbard U or long-range dispersion forces. Here r²SCAN relaxes each crystal first and searches its magnetic orders. HSEsol then relaxes it again on a coarser k-mesh, and its energy is corrected to the usual mesh by the change that r²SCAN shows between the two. In HSE06, where we tested it, that leaves an error of about 2 meV per atom in an insulator, and up to 20 in a metal. Where both functionals give a crystal no moments and a gap of over 0.15 eV, and r²SCAN shows that the coarser mesh displaces its structure, that is corrected in the same way.", "caveats": ["HSEsol keeps HSE06's screening length, which HSE06's authors chose partly by its agreement with 13 solids' measured band gaps, and this crystal may have been among them."]}, "values": {"volume_Å3_per_atom": 15.41, "density_g_per_cm3": 2.97, "formation_energy_eV_per_atom": -2.442, "band_gap_eV": 4.8, "least_direct_gap_eV": 4.82, "magnetic_order": "none"}, "structure": {"cell": {"a": 5.174, "b": 10.595, "c": 5.624}, "sites": [["K", "4d", 0.0606, 0.1042, 0.25], ["V", "4d", 0.4788, 0.8391, 0.25], ["O", "4c", 0.4115, 0.25, 0], ["O", "4d", 0.1653, 0.8514, 0.25], ["O", "4d", 0.3904, 0.4771, 0.25]], "relaxed_in": "HSEsol", "starting_structure": "a measured one from the Crystallography Open Database", "before_relaxation": {"space_group": "Pbcm", "cell": {"a": 5.176, "b": 10.794, "c": 5.68}, "sites": [["K", "4d", 0.0643, 0.1046, 0.25], ["V", "4d", 0.4765, 0.8383, 0.25], ["O", "4c", 0.4112, 0.25, 0], ["O", "4d", 0.1602, 0.8514, 0.25], ["O", "4d", 0.3893, 0.4759, 0.25]]}}, "measured": ["Measured at an unlisted temperature: a = 5.176 Å, b = 10.794 Å and c = 5.680 Å (Hawthorne and Calvo, Journal of Solid State Chemistry 22, 157, 1977; COD 1527491). The relaxed volume is 2.9% smaller. In the measured cell, the relaxed fractional coordinates put every atom within 0.03 Å of its measured place."], "notes_on_the_results": {"notes": ["Relaxed KVO₃: space group Pbcm, 20 atoms in the primitive cell, 15.41 Å³ per atom, 2.97 g/cm³", "Neighbours: K has 10 O at 2.69 to 3.40 Å [2 more O at 3.95 Å]. V has 4 O (1 at 1.61, 1 at 1.63 and 2 at 1.79 Å) [VO₄ tetrahedron, uneven bonds, angles 104 to 111°]. O1 has 2 V at 1.79 Å (143° apart) and 2 K at 2.77 Å. O2 has 1 V at 1.63 Å and 4 K (1 at 2.73, 1 at 2.87 and 2 at 3.08 Å). O3 has 1 V at 1.61 Å and 4 K (1 at 2.69, 1 at 3.14 and 2 at 3.40 Å). The shortest V–V distance is 3.39 Å, K–V 3.45 Å and K–K 3.63 Å.", "Formation energy: −2.442 eV per atom, from bcc K (space group Im-3m), bcc V (space group Im-3m, ferromagnetic in the lowest state that our search found in HSEsol, unlike the real metal) and O₂ molecules.", "Magnetism: no moments.", "r²SCAN had relaxed the crystal to 15.67 Å³ per atom.", "Band gap (HSEsol): 4.80 eV, indirect, from a point near k = (0.5, 0, 0.33) to the zone-boundary point k = (0.5, 0, 0). The least direct gap is 4.82 eV, at the zone-boundary point k = (0.5, 0, 0). On this structure r²SCAN's gap is 3.60 eV, and its least direct gap is 3.62 eV. Here k is in the reciprocal axes of the conventional cell."]}, "run_times": {"this_calculation": ["r²SCAN single point, 4 runs (20 atoms): from 6 s (12 k-points) to 18 s (144 k-points) on 4 vCPUs (AMD EPYC), summing to 55 s.", "r²SCAN relaxation (20 atoms, 36 k-points, 7 steps): 9 s on 16 vCPUs (Intel Xeon).", "HSEsol relaxation (20 atoms, 12 k-points, 6 steps): 2.4 min on 16 vCPUs (AMD EPYC).", "r²SCAN single point with band energies (20 atoms, 36 k-points, bands at 73 k-points): 6 s on 16 vCPUs (AMD EPYC).", "r²SCAN single point with band energies (20 atoms, 36 k-points, bands at 11 k-points): 8 s on 4 vCPUs (AMD EPYC).", "HSEsol single point with band energies (20 atoms, 18 k-points, bands at 2 k-points): 32 s on 16 vCPUs (AMD EPYC).", "Together these used 55 vCPU-minutes."]}}